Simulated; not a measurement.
{"formula": "BiB3O6", "space_group": "C2", "property": "relaxed structure and ground state", "method": {"name": "optB88-vdW", "program": "VASP 6.6.1", "in_general": "The crystal is relaxed with density functional theory in VASP, a plane-wave PAW code, using optB88-vdW, a nonlocal van der Waals functional, with spin. DFT starts from a learned potential's guess (PET-MAD or PET-OMat) where that lies near the starting structure, and from the starting structure too where the guess goes far. A few collinear magnetic orders are tried wherever a moment survives, and the relaxation keeps the starting symmetry unless such an order lowers it. All this is at 0 K, for perfectly ordered crystals, without zero-point energy, spin–orbit coupling or a Hubbard U. VASP gives the energies, forces and stresses, and our own optimiser moves the atoms and the cell, with the stress corrected for the finite cutoff.", "caveats": ["Spin–orbit coupling, which is left out, may narrow this gap. In our tests on 266 insulators with bismuth, pooled over methods from PBE and r²SCAN to hybrids and G₀W₀, it took 0.45 eV off the gap in the median, and up to 1.7."]}, "structure": {"cell": {"a": 7.228, "b": 4.922, "c": 6.553, "beta": 104.88}, "sites": [["Bi", "2a", 0, 0, 0], ["B", "2b", 0, 0.6888, 0.5], ["B", "4c", 0.2485, 0.5405, 0.3054], ["O", "4c", 0.0923, 0.8708, 0.6824], ["O", "4c", 0.1436, 0.5161, 0.4477], ["O", "4c", 0.2105, 0.6941, 0.1242]], "relaxed_in": "optB88-vdW", "starting_structure": "a measured one from the Crystallography Open Database", "before_relaxation": {"space_group": "C2", "cell": {"a": 7.116, "b": 4.993, "c": 6.508, "beta": 105.62}, "sites": [["Bi", "2a", 0, 0, 0], ["B", "2b", 0, 0.709, 0.5], ["B", "4c", 0.248, 0.556, 0.306], ["O", "4c", 0.092, 0.885, 0.684], ["O", "4c", 0.146, 0.541, 0.451], ["O", "4c", 0.208, 0.706, 0.124]]}}, "values": {"volume_Å3_per_atom": 11.27, "density_g_per_cm3": 4.97, "formation_energy_eV_per_atom": -2.324, "band_gap_eV": 3.74, "least_direct_gap_eV": 4.12, "magnetic_order": "none"}, "measured": ["Measured at an unlisted temperature: a = 7.116 Å, b = 4.993 Å, c = 6.508 Å and β = 105.62° (Acta Crystallographica C 40, 343, 1984; COD 2018871). The relaxed volume is 1.2% larger. In the measured cell, the relaxed fractional coordinates put every atom within 0.08 Å of its measured place."], "notes_on_the_results": {"notes": ["Relaxed BiB₃O₆: space group C2, 10 atoms in the primitive cell, 11.27 Å³ per atom, 4.97 g/cm³", "Neighbours: Bi has 6 O (2 at 2.15, 2 at 2.43 and 2 at 2.61 Å, the nearest two 91° apart). B1 has 4 O (2 at 1.45 and 2 at 1.51 Å). B2 has 3 O (1 at 1.35, 1 at 1.37 and 1 at 1.41 Å). O1 has 2 B at 1.41 and 1.51 Å (126° apart) and 1 Bi at 2.43 Å. O2 has 2 B at 1.35 and 1.45 Å (132° apart). O3 has 1 B at 1.37 Å and 2 Bi at 2.15 and 2.61 Å.", "Formation energy: −2.324 eV per atom, from rhombohedral Bi (space group R-3m), α-rhombohedral B (space group R-3m) and O₂ molecules.", "Magnetism: no moments survive from a start with parallel spins.", "Band gap (optB88-vdW): 3.74 eV, indirect, from the zone-boundary point k = (1, 0, −0.5) to the zone-boundary point k = (0, 0, 0.5). The least direct gap is 4.12 eV, at the zone-boundary point k = (0, 0, 0.5). Spin–orbit coupling, which is left out, may narrow this gap. In our tests on 266 insulators with bismuth, pooled over methods from PBE and r²SCAN to hybrids and G₀W₀, it took 0.45 eV off the gap in the median, and up to 1.7. Here k is in the reciprocal axes of the conventional cell."]}, "run_times": {"this_calculation": ["VASP, optB88-vdW single point, 2 runs (10 atoms): 37 s (48 k-points, spin-polarised, light settings) and 59 s (180 k-points) on 16 vCPUs (AMD EPYC).", "The learned potential PET-OMat, finite-difference Hessian to precondition DFT's relaxation (10 atoms): 12 s on 4 vCPUs (AMD EPYC).", "VASP, optB88-vdW relaxation (10 atoms, 48 k-points, 4 steps): 1.9 min on 16 vCPUs (AMD EPYC).", "VASP, optB88-vdW single point with band energies (10 atoms, 96 k-points, bands at 229 k-points): 1.7 min on 16 vCPUs (AMD EPYC).", "Together these used 83 vCPU-minutes."]}}